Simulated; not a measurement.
{"formula": "C6H4AgNO2", "space_group": "P2_1/c", "property": "refractive index and optical absorption", "method": {"name": "r²SCAN+rVV10 by independent particles, moved to HSE06's gap, without excitons, local fields, phonons or spin–orbit coupling", "program": "dft", "known_error": "In our tests on 54 crystals with direct gaps over 1.2 eV, it missed the refractive index measured below the gap by 3% on average, while Abbe numbers were about a quarter too high, and absorption near the edge was often only half the measured."}, "notes": ["Local fields, which are strong in a molecule or a molecular ion, would lower the index most along its bonds, and can halve the birefringence, though they hardly changed a carbonate's.", "The onsets share the error of HSE06's gap. In our tests on 80 compounds of Cu or Ag, HSE06 missed the measured gap by 0.35 eV on average, and was usually too narrow.", "Coordinates of k are in the reciprocal axes of the conventional cell.", "The remaining notes are on the crystal's structure and ground state.", "r²SCAN+rVV10 puts Cu's and Ag's filled d levels too high, so such a compound's gap is typically 0.6 to 1.1 eV too narrow, and can close."], "values": {"refractive_index_at_long_wavelengths": 1.87, "electronic_permittivity": 3.49, "refractive_index_at_589_nm": 1.92, "refractive_index_at_589_nm_by_polarisation": {"at 16° from a": 1.69, "along b": 2.0, "at 17° from c": 2.05}, "birefringence_at_long_wavelengths": 0.324, "birefringence_at_589_nm": 0.358, "abbe_number": 24, "onset_of_direct_absorption_at_1_per_μm_eV": 3.74, "onset_above_band_gap_eV": 0.08, "onset_of_direct_absorption_at_10_per_μm_eV": 4.82, "direct_absorption_at_589_nm_per_μm": 0, "efficiency_of_an_ideal_solar_cell_0.5_μm_thick_by_direct_absorption_percent": 0.4}, "structure": {"cell": {"a": 3.553, "b": 10.908, "c": 14.202, "beta": 91.43}, "sites": [["Ag", "4e", 0.1522, 0.016, 0.4007], ["C", "4e", 0.1415, 0.5263, 0.3104], ["C", "4e", 0.2732, 0.6977, 0.2219], ["C", "4e", 0.2815, 0.5809, 0.3919], ["C", "4e", 0.4204, 0.2373, 0.5255], ["C", "4e", 0.4118, 0.7412, 0.8008], ["C", "4e", 0.4182, 0.7001, 0.3878], ["O", "4e", 0.2775, 0.2002, 0.9616], ["O", "4e", 0.4367, 0.1195, 0.5264], ["N", "4e", 0.1367, 0.5829, 0.2264], ["H", "4e", 0.0304, 0.0662, 0.8126], ["H", "4e", 0.2691, 0.7402, 0.1529], ["H", "4e", 0.2786, 0.5306, 0.4574], ["H", "4e", 0.4793, 0.1488, 0.7057]], "relaxed_in": "r²SCAN+rVV10", "starting_structure": "a measured one from the Crystallography Open Database"}, "ground_state": {"method": "r²SCAN+rVV10", "program": "dft", "energy_above_hull_meV_per_atom": 268, "magnetic_order": "none"}, "notes_on_the_results": {"notes": ["Every transition is moved up by 1.23 eV, which makes the least direct gap 3.66 eV, as in HSE06. That is also its band gap.", "The transition across r²SCAN+rVV10's least direct gap, at the zone-boundary point k = (0.5, 0, 0), is weak: its Kane energy 2|p|²/m is 0.06 eV, as a mean over polarisations. That is summed over the 2 transitions within about 0.03 eV of the lowest. The first transition at that point whose mean Kane energy is 1 eV or more lies 2.36 eV higher.", "Some polarisation reaches 1 per μm at 3.71 eV, and at 3.96 eV all of them do, a spread of 0.25 eV. The first polarisation lies at 15° from c and the last nearly perpendicular to the bc plane, 81° apart. In between, the strongest absorption falls back to 1.1 per μm, at 3.84 eV.", "Up to 11 eV, the mean ε₂, smoothed by 0.1 eV, has peaks of 4.4 at 6.1 eV and 2.3 at 7.9 eV."]}, "run_times": {"this_property": ["HSE06 single point with band energies (56 atoms, 24 k-points, bands at 4 k-points): 38 s on 32 vCPUs (Intel Xeon).", "r²SCAN+rVV10 single point with independent-particle optics (56 atoms, 32 k-points, 262 bands, k·p interpolation between the k-points): 42 s on 16 vCPUs (AMD EPYC).", "r²SCAN+rVV10 single point with independent-particle optics (56 atoms, 32 k-points, 1 k-point for the optics, 73 empty bands): 28 s on 16 vCPUs (AMD EPYC).", "Together these used 39 vCPU-minutes."]}}